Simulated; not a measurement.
{"material": "amorphous Si₇₉Al₂₁ oxynitride with 70% N", "nominal_atomic_percent": {"Al": 8.74, "N": 40.88, "O": 17.52, "Si": 32.87}, "how_its_cells_were_made": "The learned potential PET-MAD-S 1.6 cooled 6 melts of about 100 atoms (starting temperature 3700 to 4300 K) at 81 to 94 K/ps, with its pressure corrected to DFT's, to 45% of their starting temperature, and then to 300 K in a few ps. VASP, in r²SCAN+rVV10 without spin, then relaxed each glass's atoms and volume at 0 K. Springs kept the hot anions from pairing. So fast a quench leaves more disorder than a real glass has, and the composition may really crystallise or unmix.", "cell": "Number 5 of 6. One cell's values scatter about the glass's.", "atoms_in_the_cell": {"Al": 9, "N": 41, "O": 18, "Si": 33}, "structure": {"method": "A learned potential's quench, last relaxed in r²SCAN+rVV10 by our DFT code.", "cubic_cell_side_angstrom": 10.469, "positions_angstrom": {"Al": [[4.66, 2.52, 1.7], [3.73, 9.8, 4.87], [4.61, 6.73, 5.6], [1.65, 6.65, 3.81], [9.54, 6.47, 10.44], [3.31, 9.41, 10.13], [1.32, 5.65, 9.16], [6.83, 10.38, 2.83], [8.03, 2.79, 3.56]], "N": [[3.86, 8.33, 8.62], [8.55, 9.46, 7.66], [2.98, 6.35, 4.95], [5.56, 2.45, 7.6], [6.37, 3.08, 4.87], [8.38, 4.47, 4.2], [2.11, 0.36, 9.85], [4.34, 6.95, 1.77], [7.81, 0.06, 1.21], [3.54, 9.37, 3.12], [7.82, 1.22, 6.57], [7.53, 2.87, 1.7], [0.59, 0.7, 7.49], [10.08, 1.85, 0.21], [9.47, 1.88, 2.84], [7.65, 8.84, 5.33], [10.02, 9.81, 9.83], [5.14, 1.74, 0.11], [4.98, 9.58, 0.67], [0.48, 8.45, 6.84], [6.91, 3.74, 9.6], [6.22, 8.66, 3.04], [7.43, 4.28, 6.87], [8.16, 6.0, 9.29], [7.13, 0.94, 9.37], [1.09, 0.31, 2.0], [1.04, 8.36, 3.67], [1.22, 5.61, 7.29], [1.34, 1.88, 4.56], [4.59, 0.91, 5.34], [2.89, 6.02, 9.98], [10.04, 10.35, 5.14], [5.46, 6.38, 9.75], [5.64, 10.26, 7.61], [2.23, 8.46, 0.95], [6.47, 7.63, 7.61], [1.37, 3.37, 2.62], [0.44, 4.62, 0.02], [0.16, 7.05, 9.12], [6.27, 6.32, 4.92], [3.89, 2.91, 3.36]], "O": [[9.38, 3.62, 8.57], [7.35, 8.53, 9.95], [1.44, 2.81, 8.89], [4.51, 8.5, 5.93], [9.23, 7.84, 1.04], [9.77, 5.34, 2.04], [6.96, 5.65, 1.33], [3.19, 1.23, 7.56], [5.12, 4.22, 1.13], [8.99, 6.79, 6.77], [0.28, 5.77, 4.37], [5.59, 1.27, 2.8], [2.61, 3.86, 5.6], [8.49, 7.07, 3.57], [3.96, 5.88, 7.27], [7.64, 0.75, 4.1], [1.82, 5.95, 2.05], [2.03, 10.02, 5.49]], "Si": [[7.09, 4.81, 5.23], [8.0, 4.52, 8.5], [7.96, 8.06, 6.81], [0.76, 4.64, 1.69], [0.63, 1.75, 2.95], [2.51, 5.37, 6.25], [7.1, 7.69, 4.13], [4.77, 8.64, 2.13], [0.65, 0.37, 0.28], [2.78, 6.87, 0.99], [8.67, 9.13, 0.28], [6.9, 7.11, 9.21], [4.01, 6.63, 8.86], [8.74, 1.69, 1.33], [9.33, 5.7, 3.61], [5.1, 8.7, 7.51], [5.37, 5.92, 0.93], [0.03, 3.16, 9.66], [0.08, 6.9, 7.46], [8.35, 0.0, 5.37], [5.08, 2.06, 4.22], [1.88, 1.29, 8.48], [6.14, 0.28, 0.18], [6.87, 4.07, 0.79], [1.93, 9.29, 2.47], [10.24, 9.67, 8.05], [6.88, 2.68, 6.51], [2.38, 3.18, 4.1], [6.07, 2.33, 9.25], [4.69, 1.1, 7.02], [0.87, 0.81, 5.78], [7.34, 0.2, 7.88], [0.65, 8.99, 5.2]]}}, "density": {"method": "The volume that VASP's r²SCAN+rVV10 gave after the learned potential's quench.", "known_error": "It was 4% from the measured density (root mean square) in 45 oxide glasses and dense films.", "g_per_cm3": 2.94}, "thermal_conductivity": {"method": "Calculated by the harmonic theory of Allen and Feldman, in r²SCAN+rVV10 without spin, by our plane-wave PAW DFT code. That relaxed the cell's atoms again at its volume, to 0.003 eV/Å, and found its force constants by perturbation theory, at 500 eV and Γ. They were interpolated to 4×4×4 wavevectors, with the long-ranged forces of the Born charges. A mode's diffusivity sums its couplings to the others by the heat flux, and we gave that sum's delta function a Gaussian's standard deviation of 1.7 meV, which is four spacings of the lower half of the modes. The modes have Bose–Einstein statistics, and the structure is frozen at every temperature. Anharmonicity, the long free paths of sound waves, any electrons' heat and a film's interfaces are left out.", "known_error": "It usually reads low, and it failed its check on films. For about 55 bulk oxide glasses at room temperature, it gave a median 0.8 of the measured value, and 0.65 to 1.1 for eight in ten. About a quarter of those were measured as diffusivities, which we multiplied by our own heat capacities. For 19 oxide and nitride films the median was 0.8 too, but that range was 0.5 to 1.6, and it predicted the changes between one laboratory's films no better than assuming none. In–Zn and In–Ga–Zn oxides read 0.45 to 0.75, and no oxide of Hf or Zr could be checked. Other temperatures are nearly unchecked, and the cold values can be much lower still, as Si₃N₄'s was at 100 K.", "cautions": ["Some of these results are doubtful; see the notes after them."], "at_300_k_w_per_m_k": 1.3, "along_x_y_and_z_at_300_k_w_per_m_k": [1.31, 1.22, 1.38], "by_temperature_w_per_m_k": {"100 K": 0.482, "150 K": 0.777, "200 K": 1.01, "250 K": 1.18, "300 K": 1.3, "400 K": 1.48, "500 K": 1.58, "600 K": 1.65}, "notes_on_the_results": {"cautions": ["In this cell, halving or doubling the Gaussian changes the value at 100 K by 14%."]}}, "dielectric_response": {"method": "Perturbation theory in r²SCAN+rVV10 by our DFT code, on a shifted 2×2×2 mesh, with the ions' part from the harmonic modes at Γ. One soft mode can dominate that part in a cell.", "known_error": "These weren't themselves checked against measurements. In 356 oxide cells both constants were a median 2% above those of a method in VASP, whose static constant erred by about 25% against measured oxides. That one was 1.6 to 1.8 times too high for five of nine films with much La or Zr, and only 0.4 to 0.6 of the four highest measured constants, those of Nb₂O₅, SrTa₂O₆, LaLuO₃ and a bismuth borate.", "electronic_dielectric_constant": 3.57, "static_dielectric_constant": 7.51, "mean_born_charges_e": {"Al": 2.79, "N": -2.32, "O": -2.0, "Si": 3.21}}, "run_times": ["r²SCAN+rVV10 relaxation, perturbation theory with a field and Allen–Feldman sums in our DFT code (101 atoms): 337 s on 16 vCPUs (AMD EPYC)."]}